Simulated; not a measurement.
{"formula": "Mn3Pd3Au2", "space_group": "Cmmm", "property": "magnetic ground state among collinear orders", "method": {"name": "r²SCAN", "program": "dft", "known_error": "On metals of V to Ni other than oxides and halides in our tests, it told rightly whether a magnet has a net moment or is an antiferromagnet in 82 of 96, made strong magnets' net moments 14% too large on average, and gave moments to 13 of 22 that have no magnetic order. Its competing phases and elements may have used any of our builds. Put on one zero, their energies agreed within 0.13 meV per atom in nine of ten, but about one magnetic run in fifty ended in another state."}, "notes": ["The moments are spins alone, and a site's is that within a sphere whose radius is about 0.4 of its atom's shortest bond.", "A label such as Mn1 counts that element's sites, in the structure's order.", "The values with spin–orbit coupling rest on a further run, with no atom moved and the spins started along c. All the others leave it out.", "The polarisation is averaged over about 0.1 eV.", "Moments that are too large can reverse the polarisation's sign, as they do in iron.", "In our tests r²SCAN made most magnetic metals' net moments too large, a few by over half. A weak moment can be several times too large, and even a large one may not be real.", "r²SCAN's large moments on Mn made several metals' volumes over 5% too large in our tests."], "caution": "Some of these results are doubtful; see the notes after them.", "structure": {"cell": {"a": 7.778, "b": 7.909, "c": 4.031}, "sites": [["Mn", "2a", 0, 0, 0], ["Mn", "4j", 0, 0.2682, 0.5], ["Pd", "2b", 0.5, 0, 0], ["Pd", "4h", 0.2299, 0, 0.5], ["Au", "4e", 0.25, 0.25, 0]], "relaxed_in": "r²SCAN", "starting_structure": "a calculated one, made by putting other elements into a structure from the Materials Project or the Crystallography Open Database and relaxing it with the learned potential PET-OMat"}, "values": {"magnetic_order": "ferrimagnetic", "kind_of_order_is_decided_in_this_method": false, "net_moment_μB_per_formula_unit": 5.01, "magnetisation_T": 0.47, "site_moments_μB": {"Mn1": -4.14, "Mn2": 4.24, "Pd1": 0.31, "Pd2": 0.08, "Au": 0.06}, "spin_polarisation_at_fermi_level_percent": 35, "with_spin_orbit": {"sizes_of_spin_moments_μB": {"Mn": 4.2, "Pd": {"from": 0.08, "to": 0.3}}, "net_spin_moment_μB_per_formula_unit": 5.0}, "without_it_on_the_same_k_points": {"sizes_of_spin_moments_μB": {"Mn": 4.21, "Pd": {"from": 0.08, "to": 0.31}}, "net_spin_moment_μB_per_formula_unit": 5.01}, "list_of_orders": [{"order": "spins opposed in all of the Mn1–Mn2 pairs at 3.03 Å, none of the Mn2–Mn2 pairs at 3.52 Å and all at 3.85 Å", "energy_meV_per_magnetic_atom": -84}, {"order": "the ground state's order (spins opposed in all of the Mn1–Mn2 pairs at 3.03 Å, none of the Mn2–Mn2 pairs at 3.52 Å and none at 3.85 Å)", "energy_meV_per_magnetic_atom": -80}, {"order": "spins opposed in all of the Mn1–Mn2 pairs at 3.03 Å, all of the Mn2–Mn2 pairs at 3.52 Å and half at 3.85 Å", "energy_meV_per_magnetic_atom": -67}, {"order": "parallel spins", "energy_meV_per_magnetic_atom": 0}]}, "ground_state": {"method": "r²SCAN", "program": "dft", "energy_above_hull_meV_per_atom": 12}, "notes_on_the_results": {"notes": ["By their coarse meshes of k-points, the list's energies can be several meV off.", "The magnetic order is undecided, since the lowest states are too close to rank with confidence. One of them has opposed spins and no net moment, and the values are for another. Spins are opposed in all of the Mn1–Mn2 pairs at 2.93 Å and in none of the Mn2–Mn2 pairs at 3.67 Å.", "This is the lowest state found from 13 collinear starts. The list's distances and energies, per Mn, are from rougher runs with fewer k-points, on the structure relaxed from parallel spins. With the two compared states relaxed and with the full k-points, this state lies 104 meV per Mn below parallel spins. The order that is lowest in the list ends 2.4 meV per Mn above this one. The list leaves out further states, from −65 up."]}}